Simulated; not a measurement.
{"formula": "ZnGeSe2", "space_group": "P3m1", "property": "phonon spectrum", "method": {"name": "harmonic phonons by finite displacements in r²SCAN+rVV10", "program": "The DFT code for the forces and phonopy 4.13 for the interpolation, with our own scripts for the force constants and sums", "known_error": "In our tests of r²SCAN on insulators without moments, the highest optical frequency at Γ, without any longitudinal shift, was typically 1.3% from the measured one (91 crystals) and the entropy at 298 K 1.2% (62), with nine in ten within about 6 and 4%, but one soft polar mode was 30% too low."}, "notes": ["The force constants are from frozen waves at 8 distinct wavevectors, on a superlattice that is at least 13 Å across.", "The LO–TO splitting is from Born charges and ε∞ found by perturbation theory with r²SCAN.", "The optical frequencies at Γ are without the shift of the longitudinal modes.", "The sums over the modes are given whether or not the crystal survives to each temperature, and leave out anharmonicity and thermal expansion.", "An instability between the calculated wavevectors could be missed, as could a weak one to a uniform strain.", "The Debye temperature is that of a Debye spectrum with the same mean frequency, and can lie far from the usual one, which rests on the sound waves.", "The dispersion's lines are in the reciprocal axes of the conventional cell, and run from Γ up to the wave that doubles the primitive cell. A point with * is interpolated, which is least sure for the lowest branches, and can make a real mode imaginary. At ζ = 0 the longitudinal modes have their shift for that direction.", "The remaining notes are on the crystal's structure and ground state.", "The gap in r²SCAN+rVV10 is typically 20 to 30% too narrow, by our tests."], "structure": {"cell": {"a": 3.956, "c": 6.824}, "sites": [["Zn", "1a", 0, 0, 0], ["Ge", "1b", "1/3", "2/3", 0.4452], ["Se", "1a", 0, 0, 0.6378], ["Se", "1c", "2/3", "1/3", 0.1261]], "relaxed_in": "r²SCAN+rVV10", "starting_structure": "a calculated one from the Alexandria database"}, "values": {"has_imaginary_modes": false, "highest_frequency_cm-1": 249, "optical_frequencies_at_gamma_cm-1": [52, 52, 127, 149, 149, 180, 207, 207, 227], "highest_longitudinal_frequency_at_gamma_cm-1": 245, "frequencies_at_zone_boundary_cm-1": {"A": [31, 31, 52, 52, 76, 112, 154, 154, 189, 205, 205, 249], "L": [59, 61, 70, 84, 109, 135, 146, 160, 189, 208, 211, 214], "M": [65, 70, 72, 86, 102, 140, 141, 157, 182, 209, 214, 216]}, "dispersion_cm-1": {"(ζ, 0, 0)": {"ζ = 0": [0, 0, 0, 52, 59, 127, 149, 180, 182, 207, 227, 237], "ζ = 1/8*": [26, 27, 54, 56, 68, 126, 148, 176, 179, 207, 222, 236], "ζ = 1/4": [48, 49, 65, 80, 92, 124, 144, 166, 177, 207, 215, 232], "ζ = 3/8*": [62, 64, 71, 87, 101, 135, 140, 158, 180, 209, 210, 225], "ζ = 1/2": [65, 70, 72, 86, 102, 140, 141, 157, 182, 209, 214, 216]}, "(ζ, ζ, 0)": {"ζ = 0": [0, 0, 0, 52, 59, 127, 149, 180, 182, 207, 227, 237], "ζ = 1/6*": [46, 61, 75, 84, 95, 124, 144, 166, 176, 206, 214, 228], "ζ = 1/4": [63, 76, 83, 94, 97, 136, 143, 154, 181, 197, 208, 222], "ζ = 1/3*": [72, 75, 83, 102, 102, 139, 141, 148, 189, 191, 199, 223], "ζ = 1/2": [65, 70, 72, 86, 102, 140, 141, 157, 182, 209, 214, 216]}, "(0, 0, ζ)": {"ζ = 0": [0, 0, 0, 52, 52, 139, 149, 149, 190, 207, 207, 245], "ζ = 1/8*": [12, 12, 24, 52, 52, 137, 150, 150, 190, 207, 207, 246], "ζ = 1/4*": [22, 22, 46, 52, 52, 129, 152, 152, 190, 206, 206, 247], "ζ = 3/8*": [29, 29, 52, 52, 66, 118, 153, 153, 189, 205, 205, 248], "ζ = 1/2": [31, 31, 52, 52, 76, 112, 154, 154, 189, 205, 205, 249]}}, "density_of_states": {"bin_width_cm-1": 20, "percent_of_modes": [0, 1, 8, 17, 11, 4, 8, 15, 2, 9, 17, 6, 1]}, "mean_frequency_cm-1": 135, "mean_frequency_by_element_cm-1": {"Zn": 144, "Ge": 120, "Se": 139}, "debye_temperature_of_the_mean_frequency_K": 260, "widest_gap_cm-1": 0, "zero_point_energy_meV_per_atom": 25.2, "vibrational_free_energy_meV_per_atom": {"50 K": 24, "100 K": 19, "200 K": -5, "298 K": -40, "600 K": -192, "1000 K": -452}, "vibrational_entropy_J_per_K_mol_atoms": {"50 K": 5.5, "100 K": 15.2, "200 K": 29.6, "298 K": 39.0, "600 K": 56.0, "1000 K": 68.7}, "isochoric_heat_capacity_J_per_K_mol_atoms": {"50 K": 9.8, "100 K": 18.0, "200 K": 22.8, "298 K": 23.9, "600 K": 24.7, "1000 K": 24.8}, "isochoric_specific_heat_at_298_K_J_per_g_K": 0.323, "mean_on_site_force_constant_N_per_m": {"Zn": 95, "Ge": 73, "Se": 106}, "rms_displacement_along_one_axis_at_298_K_Å": {"Zn": 0.114, "Ge": 0.119, "Se": 0.104}, "rms_displacement_along_one_axis_at_0_K_Å": {"Zn": 0.049, "Ge": 0.049, "Se": 0.044}, "rms_displacement_by_axis_at_298_K_Å": {"Zn": {"c": 0.119, "perpendicular to c": 0.11}, "Ge": {"c": 0.114, "perpendicular to c": 0.122}, "Se": {"c": 0.108, "perpendicular to c": 0.102}}}, "ground_state": {"method": "r²SCAN+rVV10", "program": "dft", "energy_above_hull_meV_per_atom": 82, "magnetic_order": "none"}, "notes_on_the_results": {"notes": ["The zone's boundary is listed only where a wave doubles the cell. The softest mode there has 45% of its kinetic energy on Ge, 44% on Se and 11% on Zn, and moves the atoms mostly perpendicular to c. Ge moves furthest.", "The spectrum has no gap wider than 6 cm⁻¹."]}, "run_times": {"this_property": ["r²SCAN+rVV10 single point, 9 runs (4 atoms, 288 k-points): 12 to 37 s each on 4 vCPUs (Intel Xeon), summing to 3.9 min.", "r²SCAN+rVV10 single point, 48 runs: from 10 s (8 atoms, 144 k-points) to 39 s (16 atoms, 72 k-points) on 16 vCPUs, summing to 17 min.", "r²SCAN DFPT permittivity and Born charges with their ground state (4 atoms, 196 k-points, 600-point k-mesh for the density and further k-points of its own for the field's response): 63 s on 4 vCPUs (Intel Xeon).", "phonopy, phonon spectrum and thermal properties from given force constants (4 atoms): 2 s on 4 vCPUs (AMD EPYC).", "phonopy, phonon density of states from given force constants (4 atoms): 2 s on 4 vCPUs (AMD EPYC).", "phonopy, phonon dispersion from given force constants (4 atoms): 2 s on 4 vCPUs (AMD EPYC).", "Together these used 5.0 vCPU-hours."]}}